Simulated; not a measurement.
{"formula": "C6H17Ag2N3O5S2", "space_group": "P2_1", "property": "band gap", "method": {"name": "HSE06, without phonons or spin–orbit coupling, but for the values that name the coupling", "program": "dft", "known_error": "In our tests on 80 compounds of Cu or Ag, HSE06 missed the measured gap by 0.35 eV on average, and was usually too narrow."}, "notes": ["Coordinates of k are in the reciprocal axes of the conventional cell."], "values": {"band_gap_eV": 3.37, "gap_type": "direct", "valence_top_at": "Γ", "conduction_bottom_at": "Γ", "least_direct_gap_eV": 3.37, "band_gap_with_spin_orbit_eV": 3.34}, "structure": {"cell": {"a": 9.131, "b": 4.695, "c": 16.043, "beta": 105.31}, "sites": [["Ag", "2a", 0.0942, -0.0038, 0.022], ["Ag", "2a", 0.3829, 0.6706, 0.0074], ["C", "2a", 0.1092, 0.4785, 0.2825], ["C", "2a", 0.1472, 0.5664, 0.1991], ["C", "2a", 0.2507, 0.3535, 0.3463], ["C", "2a", 0.2809, 0.7851, 0.7088], ["C", "2a", 0.3626, 0.8266, 0.805], ["C", "2a", 0.4852, 0.1711, 0.1803], ["O", "2a", 0.0519, 0.0366, 0.5376], ["O", "2a", 0.183, 0.594, 0.6889], ["O", "2a", 0.2838, 0.1025, 0.3296], ["O", "2a", 0.3213, 0.5052, 0.4074], ["O", "2a", 0.324, 0.9386, 0.6543], ["N", "2a", 0.0562, 0.7243, 0.3243], ["N", "2a", 0.2716, 0.7229, 0.8607], ["N", "2a", 0.4288, 0.4341, 0.5836], ["H", "2a", 0.0081, 0.8543, 0.5126], ["H", "2a", 0.0397, 0.3192, 0.7136], ["H", "2a", 0.0193, 0.3184, 0.2689], ["H", "2a", 0.0302, 0.6613, 0.381], ["H", "2a", 0.1429, 0.8755, 0.3373], ["H", "2a", 0.1543, -0.0086, 0.574], ["H", "2a", 0.1793, 0.3768, 0.1689], ["H", "2a", 0.1859, 0.8636, 0.8598], ["H", "2a", 0.2198, 0.5373, 0.8364], ["H", "2a", 0.2415, 0.7175, 0.2132], ["H", "2a", 0.3712, 0.6087, 0.5973], ["H", "2a", 0.385, 0.0537, 0.818], ["H", "2a", 0.3983, 0.2563, 0.6125], ["H", "2a", 0.4018, 0.4126, 0.5171], ["H", "2a", 0.4213, 0.265, 0.2219], ["H", "2a", 0.4556, 0.9751, 0.3906], ["H", "2a", 0.4949, 0.4471, 0.8015], ["S", "2a", 0.016, 0.2367, 0.8764], ["S", "2a", 0.3704, 0.1827, 0.0679]], "relaxed_in": "r²SCAN+rVV10", "starting_structure": "a measured one from the Crystallography Open Database"}, "ground_state": {"method": "r²SCAN+rVV10", "program": "dft", "energy_above_hull_meV_per_atom": 98, "band_gap_eV": 2.53, "magnetic_order": "none"}, "notes_on_the_results": {"notes": ["The valence bands are as high at the zone-boundary point k = (0, 0, 0.5), to within 0.01 eV.", "The gap with spin–orbit coupling is HSE06's, less the 0.03 eV that the coupling takes from the gap in r²SCAN on this structure."]}, "run_times": {"this_property": ["HSE06 single point with band energies (70 atoms, 18 k-points, bands at 4 k-points): 60 s on 32 vCPUs (AMD EPYC).", "r²SCAN single point, 2 runs (70 atoms): 11 s (18 k-points) and 27 s (60 k-points) on 16 vCPUs (AMD EPYC).", "r²SCAN single point with band energies, 2 runs (70 atoms, 18 k-points): 22 s (bands at 10 k-points) and 41 s (bands at 40 k-points) on 16 vCPUs (AMD EPYC).", "r²SCAN+SOC single point with band energies (70 atoms, 18 k-points, with a search for the band edges over many further k-points): 4.1 min on 16 vCPUs (AMD EPYC).", "Together these used 2.1 vCPU-hours.", "Of these, the runs added for a study of the band edges with spin–orbit coupling (methods run: r²SCAN, r²SCAN+SOC) used 93 vCPU-minutes.", "A calculation may also rest on runs that weren't added for it."]}}